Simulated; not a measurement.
{"material": "amorphous Hf₆₄La₃₆ oxynitride with 28% N", "nominal_atomic_percent": {"Hf": 24.65, "La": 13.86, "N": 17.22, "O": 44.27}, "how_its_cells_were_made": "The learned potential PET-MAD-S 1.6 cooled 6 melts of about 102 atoms (starting temperature 4400 to 4500 K) at 97 to 300 K/ps, with its pressure corrected to DFT's, to 45% of their starting temperature, and then to 300 K in a few ps. VASP, in r²SCAN+rVV10 without spin, then relaxed each glass's atoms and volume at 0 K. Springs kept the hot anions from pairing. So fast a quench leaves more disorder than a real glass has, and the composition may really crystallise or unmix.", "cell": "Number 5 of 6. One cell's values scatter about the glass's.", "atoms_in_the_cell": {"Hf": 26, "La": 14, "N": 18, "O": 46}, "structure": {"method": "A learned potential's quench, last relaxed in r²SCAN+rVV10 by our DFT code.", "cubic_cell_side_angstrom": 11.438, "positions_angstrom": {"Hf": [[5.17, 10.63, 1.88], [7.61, 6.78, 4.9], [0.39, 4.39, 0.74], [3.1, 8.11, 7.93], [10.77, 9.56, 0.53], [2.19, 10.56, 11.08], [11.31, 6.57, 9.54], [8.57, 0.16, 1.82], [7.38, 11.32, 10.36], [1.9, 7.24, 0.44], [6.26, 2.08, 2.76], [4.31, 4.38, 5.25], [3.33, 4.84, 10.19], [8.3, 7.33, 10.56], [10.13, 6.04, 3.23], [7.25, 3.84, 5.5], [0.74, 0.39, 5.97], [9.19, 0.45, 6.71], [1.81, 4.63, 3.68], [8.86, 5.82, 7.94], [7.35, 8.04, 1.93], [5.68, 5.42, 8.06], [0.07, 9.64, 8.16], [3.62, 1.23, 5.05], [3.8, 11.27, 8.11], [4.71, 7.5, 4.71]], "La": [[1.31, 3.46, 7.42], [10.7, 1.1, 10.22], [10.09, 2.63, 3.96], [0.52, 6.77, 6.03], [4.59, 1.9, 11.01], [1.96, 9.26, 3.75], [5.18, 5.25, 1.79], [5.15, 8.0, 10.48], [9.92, 9.46, 4.36], [6.67, 2.12, 8.11], [6.45, 10.76, 4.88], [2.14, 1.36, 2.22], [8.5, 3.86, 0.1], [7.49, 9.0, 7.71]], "N": [[8.62, 4.92, 4.49], [5.82, 3.58, 4.03], [3.98, 6.39, 8.73], [2.07, 0.08, 4.32], [10.11, 5.01, 1.53], [1.37, 5.61, 10.59], [7.04, 6.53, 0.46], [5.8, 5.83, 5.85], [7.11, 6.79, 8.76], [8.44, 10.23, 5.95], [3.01, 2.99, 4.2], [6.58, 0.39, 0.84], [11.02, 0.2, 7.79], [8.74, 7.54, 3.41], [3.58, 11.33, 0.91], [8.09, 2.07, 6.12], [9.44, 5.75, 9.94], [4.9, 0.69, 3.41]], "O": [[8.06, 11.4, 8.38], [9.02, 8.49, 0.69], [1.52, 5.87, 1.97], [2.87, 0.47, 9.78], [3.66, 5.86, 3.8], [0.75, 0.29, 0.56], [5.55, 8.81, 1.16], [2.17, 10.02, 7.96], [8.08, 1.9, 10.13], [2.23, 5.01, 5.84], [0.31, 2.35, 5.72], [2.69, 3.32, 9.15], [3.37, 3.64, 0.51], [10.0, 8.29, 8.74], [2.79, 8.65, 10.5], [9.23, 11.01, 11.31], [10.24, 10.47, 2.27], [0.24, 10.13, 10.14], [5.36, 4.08, 9.63], [0.83, 3.27, 2.4], [10.4, 0.39, 4.92], [0.35, 9.53, 6.0], [11.39, 4.91, 4.42], [1.35, 9.12, 1.36], [5.52, 0.42, 9.36], [7.83, 1.16, 3.5], [7.25, 9.28, 10.13], [8.9, 7.19, 6.41], [6.25, 3.27, 1.12], [4.68, 9.36, 8.24], [4.99, 0.4, 6.48], [2.52, 1.14, 6.88], [5.09, 3.49, 6.86], [10.97, 3.24, 10.82], [10.97, 5.41, 7.71], [6.29, 8.44, 5.58], [6.13, 6.97, 3.27], [7.6, 4.36, 7.57], [4.3, 9.19, 3.64], [11.38, 7.7, 11.24], [3.8, 6.41, 0.26], [9.36, 1.98, 1.61], [3.02, 7.87, 5.91], [1.11, 7.66, 8.2], [0.06, 7.57, 3.89], [7.39, 10.01, 2.78]]}}, "density": {"method": "The volume that VASP's r²SCAN+rVV10 gave after the learned potential's quench.", "known_error": "It was 4% from the measured density (root mean square) in 45 oxide glasses and dense films.", "g_per_cm3": 8.4}, "thermal_conductivity": {"method": "Calculated by the harmonic theory of Allen and Feldman, in r²SCAN+rVV10 without spin, by our plane-wave PAW DFT code. That relaxed the cell's atoms again at its volume, to 0.003 eV/Å, and found its force constants by perturbation theory, at 500 eV and Γ. They were interpolated to 4×4×4 wavevectors, with the long-ranged forces of the Born charges. A mode's diffusivity sums its couplings to the others by the heat flux, and we gave that sum's delta function a Gaussian's standard deviation of 0.95 meV, which is four spacings of the lower half of the modes. The modes have Bose–Einstein statistics, and the structure is frozen at every temperature. Anharmonicity, the long free paths of sound waves, any electrons' heat and a film's interfaces are left out.", "known_error": "It usually reads low, and it failed its check on films. For about 55 bulk oxide glasses at room temperature, it gave a median 0.8 of the measured value, and 0.65 to 1.1 for eight in ten. About a quarter of those were measured as diffusivities, which we multiplied by our own heat capacities. For 19 oxide and nitride films the median was 0.8 too, but that range was 0.5 to 1.6, and it predicted the changes between one laboratory's films no better than assuming none. In–Zn and In–Ga–Zn oxides read 0.45 to 0.75, and no oxide of Hf or Zr could be checked. Other temperatures are nearly unchecked, and the cold values can be much lower still, as Si₃N₄'s was at 100 K.", "at_300_k_w_per_m_k": 0.732, "along_x_y_and_z_at_300_k_w_per_m_k": [0.748, 0.746, 0.703], "by_temperature_w_per_m_k": {"100 K": 0.402, "150 K": 0.53, "200 K": 0.622, "250 K": 0.687, "300 K": 0.732, "400 K": 0.788, "500 K": 0.818, "600 K": 0.835}}, "dielectric_response": {"method": "Perturbation theory in r²SCAN+rVV10 by our DFT code, on a shifted 2×2×2 mesh, with the ions' part from the harmonic modes at Γ. One soft mode can dominate that part in a cell.", "known_error": "These weren't themselves checked against measurements. In 356 oxide cells both constants were a median 2% above those of a method in VASP, whose static constant erred by about 25% against measured oxides. That one was 1.6 to 1.8 times too high for five of nine films with much La or Zr, and only 0.4 to 0.6 of the four highest measured constants, those of Nb₂O₅, SrTa₂O₆, LaLuO₃ and a bismuth borate.", "electronic_dielectric_constant": 5.12, "static_dielectric_constant": 24.6, "mean_born_charges_e": {"Hf": 4.73, "La": 4.22, "N": -3.26, "O": -2.68}}, "notes_on_the_results": {"remarks": ["1 of the 6 melts showed Bragg peaks at first, and ended amorphous only when cooled again, faster."]}, "run_times": ["r²SCAN+rVV10 relaxation, perturbation theory with a field and Allen–Feldman sums in our DFT code (104 atoms): 1,096 s on 16 vCPUs (AMD EPYC)."]}